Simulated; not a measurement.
{"formula": "Li3NdSb2", "space_group": "P-3m1", "property": "orbital make-up of the electronic states", "method": {"name": "r²SCAN, with Löwdin's projections of the states", "program": "our DFT code", "known_error": "In our tests on 61 crystals, our DFT code and VASP agreed within 0.05 eV on a centre and 1 point on a share nine times in ten, but another choice of orbitals often changes a share by 10 to 60% of itself, and typically moves a centre by 0.1 eV, or by 0.3 for an early metal's d and 0.7 for a metal's p."}, "notes": ["Our DFT code projects the states on free atoms' orbitals, made orthogonal by Löwdin's method, and our own script averages over energy, so counts and shares are approximate.", "A shell's centre is the mean energy of the middle 80% of its filled states, over all its element's atoms, and its marks are the means around their 10% and 90% points. Its count includes its share of the bonds, so a formally empty shell has one too.", "Energies are from the Fermi level, and states are counted down to −17 eV. A shell may have gaps between its marks, so its centre is a mean and needn't be a level. Weight in a distant band can pull a mark far out, and the centre too.", "Densities of states are of both spins, and are converged to about 5%, except beside narrow peaks and in dips. Those at the Fermi level are averaged over about 0.1 eV, so beside a steep edge they take in its tail.", "The rest of the states lies in shells that aren't named, such as most elements' outer s, or in no orbital, as between the atoms. Most metals' empty p shells aren't projected on, so their neighbours' counts and shares take in part of that weight.", "The d shell of Nd is wide enough to take in part of the neighbours' states, so its weight in the filled states and at the Fermi level can be too high.", "These states are calculated without spin–orbit coupling, which would split Sb 5p.", "The remaining notes are on the crystal's structure and ground state.", "Nd is calculated as trivalent, with its 4f electrons held in the core, so their moment and levels are left out. Its PAW file is pslibrary's, regenerated with an added f projector that was set by agreement with VASP.", "The ground state's values with spin–orbit coupling are our DFT code's without it, plus the changes that VASP finds in r²SCAN, since our DFT code can't add it with our PAW files that hold 4f electrons in the core."], "caution": "The crystal's structure or ground state is in some doubt; see the notes after the results.", "structure": {"cell": {"a": 4.592, "c": 7.353}, "sites": [["Li", "1a", 0, 0, 0], ["Li", "2d", "1/3", "2/3", 0.1451], ["Nd", "1b", 0, 0, 0.5], ["Sb", "2d", "1/3", "2/3", 0.7556]], "relaxed_in": "r²SCAN", "starting_structure": "a calculated one from the Materials Project"}, "values": {"filled_shells": {"Nd 5d": {"electrons_per_atom": 2.0, "centre_eV": null, "lower_mark_eV": null, "upper_mark_eV": -1.4}, "Sb 5s": {"electrons_per_atom": 1.6, "centre_eV": -9.27, "lower_mark_eV": -9.7, "upper_mark_eV": -8.2}, "Sb 5p": {"electrons_per_atom": 4.4, "centre_eV": -2.41, "lower_mark_eV": -3.7, "upper_mark_eV": -1.2}}, "states_at_the_fermi_level_per_eV_per_atom": 0.016, "mean_states_per_eV_per_atom_in_ranges_from_the_fermi_level": {"−1.5 to 0 eV": 0.2, "−0.3 to 0 eV": 0.013, "0 to 0.3 eV": 0.055, "0 to 1.5 eV": 0.24}, "shares_at_the_fermi_level_percent": {"Nd 5d": 65, "Sb 5p": 24, "the rest": 11}, "states_at_the_fermi_level_per_eV_per_atom_of_its_element": {"Nd 5d": 0.062, "Sb 5s": 0.0, "Sb 5p": 0.012}}, "ground_state": {"method": "r²SCAN", "program": "our DFT code", "energy_above_hull_meV_per_atom": 0, "magnetic_order_without_4f_moments": "none"}, "notes_on_the_results": {"notes": ["Part of Nd 5d lies far down, among the s bands, which pull its lower mark down to −7.1 eV, and can pull its centre too, which comes out at −2.62 eV, so neither is given as a value.", "Within 1.5 eV of the Fermi level the density of states, per eV and atom and averaged over about 0.1 eV, is highest (0.57) at the lower end of that range. Within 1.5 eV of the Fermi level it is lowest (0.007) at −0.05 eV.", "The remaining notes are on the crystal's structure and ground state.", "The ground state's bands, in r²SCAN, touch or overlap only slightly, and that functional can close a real gap."]}, "run_times": {"this_property": ["Our DFT code, r²SCAN single point with density of states (6 atoms, 405 k-points, 2,601-point k-mesh for the density of states): 9 s on 16 vCPUs (AMD EPYC)."]}}